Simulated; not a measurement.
{"property": "how strain changes a hop's barrier", "host": "WC-type TaN", "formula": "TaN", "defect": "Sn on a site of Ta paired with a vacancy of Ta", "symbol": "Sn_Ta–v_Ta", "method": "Plane-wave PAW DFT, in a supercell of 96 sites with 5×5×4 k-points, Methfessel–Paxton smearing of 0.2 eV and the defect's own symmetry, at 0 K and without vibrations, dispersion or spin–orbit coupling. The starts are the lowest form and the highest saddle of the lowest path for long-range travel that a search with elastic bands had found in r²SCAN, without strain and with an older build. That path keeps the vacancy within 4.2 Å of the guest. PBEsol relaxed the atoms to 0.005 eV/Å without strain, and to 0.01 at each strain of the series. The saddle, to twice those forces, came from a minimum-mode search on 2×2×2 k-points that tested its curvature and order once but not its ends, and was mostly followed by relaxations across that mode and our own Newton steps along it. r²SCAN and RPBE each moved the atoms again, without strain. Each method has its own lattice and elastic constants, and its cutoff's middle is 510 eV in PBEsol, 570 eV in r²SCAN and 510 eV in RPBE. Each relaxed cell was searched for lower electronic states of that symmetry. A strained one starts from the unstrained structure and magnetic order, so another form may come lower under strain. Dipoles come from the stress less the perfect supercell's, averaged over the defect's own symmetry.", "known_error": "This kind missed its check against measurements. The main methods missed five measured migration volumes, all small and four of them in metals, by 93% of their mean size on average, and one in its sign. PBEsol came within 15% on average of ten activation volumes of diffusion in Cu, Ag, Au and Al, but those are mostly the vacancy's formation. Five interstitials' anisotropies at rest in bcc metals came within 4% on average, though four were measured only as one range. No compound or saddle's anisotropy was checked. The k-mesh suits the barrier and the migration volume, in which its error mostly cancels, but is coarse for each state's own relaxation volume and dipole. ", "definitions": "Strain and stress are positive in tension. The conventional cell's a lies along x and its b in the plane of x and y, and tensors are listed as xx, yy, zz, yz, xz and xy. The elastic dipole is minus the formation energy's slope in the strain, with the atoms' chemical potentials fixed. The relaxation volume is that energy's slope in the pressure, where 1 Å³ is 6.24 meV/GPa. It's the crystal's change of volume at a fixed number of sites. An atom's listed neighbours are only its nearest, and may leave out bonds that are over about a tenth longer. So these volumes and the series leave out the new site that a vacancy's atom may take elsewhere, which its formation volume and enthalpy would include. The barrier is the saddle's energy over the lowest form's, which needn't lie beside it, and leaves out the defect's formation. The migration dipole is the saddle's less the mean over the lowest form's orientations, and a positive migration volume means that pressure raises the barrier. Under biaxial strain the crystal is a film on the named plane with a free face, and under uniaxial stress a bar along the named direction with free sides, both by linear elasticity. Slopes are for the printed orientation under each equivalent plane or direction. The series takes at each sign the one that lowers the energy most, as if the defect could turn, and does so for the form and the saddle separately, so it gives the easiest copy of this hop, which needn't be enough for long-range travel. The barrier's slopes hold only while a strain splits the lowest form's orientations by less than kT.", "notes": ["In this host the slopes under biaxial strain or uniaxial stress may depend on the k-mesh. In three of eight repeats on a finer k-mesh in non-cubic metals, a single defect's slope under biaxial strain or uniaxial stress moved by 12 to 17%, while its volume held.", "Another path's top lay within 0.15 eV of this saddle, and could come lower under strain."], "host_crystal": {"space_group": "P-6m2", "a_b_c_Å": {"PBEsol": [2.924, 2.924, 2.871], "r²SCAN": [2.936, 2.936, 2.885], "RPBE": [2.964, 2.964, 2.913]}, "volume_per_atom_Å3": {"PBEsol": 10.63, "r²SCAN": 10.77, "RPBE": 11.08}, "bulk_modulus_GPa": {"PBEsol": 359, "r²SCAN": 356, "RPBE": 319}, "elastic_constants_in_PBEsol_GPa": {"C11": 666, "C12": 216, "C13": 156, "C33": 852, "C44": 254, "C66": 225}}, "lowest_form": {"structure_in_PBEsol": {"point_group_within_0.04_Å": "3m", "in_words": "One Sn has 3 N at 2.25 Å, and lies 0.34 Å from a site of Ta, which in the perfect crystal has 6 neighbours at a mean 2.22 Å. A site of Ta, which in the perfect crystal has 6 neighbours at a mean 2.22 Å, is empty, with 6 N at 2.33 to 2.36 Å from its middle.", "nearest_atoms_Å": ["Sn 0.00 0.00 1.27", "N 0.00 1.92 0.10", "N 1.66 -0.96 0.10", "N -1.66 -0.96 0.10", "N 1.55 -0.90 -2.75", "N -1.55 -0.90 -2.75", "N 0.00 1.79 -2.75"]}, "change_in_the_cell's_moment_μB": {"PBEsol": 0.0, "r²SCAN": 0.9, "RPBE": 0.0}, "guest's_moment_μB": {"PBEsol": 0.0, "r²SCAN": 0.0, "RPBE": 0.0}, "Bader_charges_and_volumes_in_PBEsol": "Sn +1.09 e and 14.3 Å³; the perfect host's N -1.57 e and 9.6 Å³; the perfect host's Ta +1.57 e and 11.6 Å³", "elastic_dipole_eV": {"PBEsol": [7.8, 7.8, -6.6, 0.0, 0.0, 0.0], "r²SCAN": [7.8, 7.8, -7.0, 0.0, 0.0, 0.0], "RPBE": [9.2, 9.2, -5.8, 0.0, 0.0, 0.0]}, "relaxation_volume_Å3": {"PBEsol": 1.6, "r²SCAN": 1.6, "RPBE": 2.4}}, "saddle": {"structure_in_PBEsol": {"point_group_within_0.04_Å": "1", "in_words": "One Sn has 6 N at 2.33 to 2.45 Å, and lies on a site of Ta, which in the perfect crystal has 6 neighbours at a mean 2.22 Å. One Ta lies between the sites, with 2 N at 1.96 to 1.97 Å. A site of Ta, which in the perfect crystal has 6 neighbours at a mean 2.22 Å, is empty, with 6 N at 2.23 to 2.37 Å from its middle. A site of Ta, which in the perfect crystal has 6 neighbours at a mean 2.22 Å, is empty, with 6 N at 2.15 to 2.37 Å from its middle.", "nearest_atoms_Å": ["Sn -0.63 -0.92 2.08", "Ta 0.35 0.18 -0.74", "N -0.71 0.86 -2.25", "N -0.64 1.02 0.73", "N 2.31 0.71 -2.06", "N 1.03 -1.73 0.61", "N 0.93 -1.69 -2.08", "N 2.35 0.71 0.76", "N -2.27 -1.86 0.71", "N 0.86 3.42 -2.16", "N 0.87 3.44 0.83", "N -2.16 -1.79 -2.17", "N -2.14 -1.78 3.74", "N 0.94 -1.77 3.74", "N -0.58 0.89 3.73"]}, "change_in_the_cell's_moment_μB": {"PBEsol": 0.0, "r²SCAN": 0.5, "RPBE": 0.4}, "guest's_moment_μB": {"PBEsol": 0.0, "r²SCAN": 0.0, "RPBE": 0.0}, "Bader_charges_and_volumes_in_PBEsol": "Sn +1.00 e and 14.0 Å³; Ta +1.90 e and 12.7 Å³", "elastic_dipole_eV": {"PBEsol": [20.5, 9.3, -4.2, 0.7, 2.8, -7.4], "r²SCAN": [19.9, 9.2, -3.1, 0.6, 3.0, -6.9], "RPBE": [21.5, 11.2, -2.5, 0.7, 2.8, -6.6]}, "relaxation_volume_Å3": {"PBEsol": 4.2, "r²SCAN": 4.2, "RPBE": 5.4}}, "hop": {"largest_moves_between_its_ends": "Ta by (-1.4, -2.5, 0.0) Å", "barrier_eV": {"PBEsol": 4.13, "r²SCAN": 4.2, "RPBE": 3.95}, "migration_dipole_eV": {"PBEsol": [12.7, 1.5, 2.4, 0.7, 2.8, -7.4], "r²SCAN": [12.0, 1.4, 3.8, 0.6, 3.0, -6.9], "RPBE": [12.3, 2.0, 3.2, 0.7, 2.8, -6.6]}, "migration_volume_Å3": {"PBEsol": 2.6, "r²SCAN": 2.6, "RPBE": 3.0}, "slopes_of_the_barrier": {"meV_per_%_of_biaxial_strain": {"(0 0 1)": {"PBEsol": -133, "r²SCAN": -121, "RPBE": -132}}, "meV_per_%_of_strain_under_uniaxial_stress": {"[1 0 0]": {"PBEsol": -119, "r²SCAN": -112, "RPBE": -113}, "[1 1 0]": {"PBEsol": 73, "r²SCAN": 68, "RPBE": 61}, "[0 1 0]": {"PBEsol": -94, "r²SCAN": -85, "RPBE": -88}}}, "classical_rates_with_an_assumed_prefactor_of_1e13_per_s": {"at_400_°C": {"log10_of_hops_per_s": {"PBEsol": -17.9, "r²SCAN": -18.5, "RPBE": -16.6}, "factor_at_1_GPa_of_pressure": {"PBEsol": 0.76, "r²SCAN": 0.75, "RPBE": 0.72}, "range_of_the_methods_in_decades": 1.9}}}, "agreement_of_the_methods": "Each of the defect's volumes and slopes has 3 methods. Of the 7 that aren't close to zero, they agree on every sign, and their range is a median 15% of the largest size.", "series_in_PBEsol": {"hydrostatic_pressure": {"volume_change_%": [-1.5, 0.0, 1.5], "pressure_GPa": [5.57, 0.0, -5.19], "lowest_form": {"mean_distance_from_Sn_to_its_3_nearest_N_Å": [2.228, 2.247, 2.267], "mean_distance_from_an_empty_site_of_Ta_to_its_neighbours_Å": [2.322, 2.341, 2.36]}, "saddle": {"mean_distance_from_Sn_to_its_6_nearest_N_Å": [2.367, 2.388, 2.409], "mean_distance_from_an_empty_site_of_Ta_to_its_neighbours_less_any_that_has_left_its_site_Å": [2.28, 2.296, 2.312]}, "barrier_eV": [4.213, 4.128, 4.041]}, "biaxial_strain_on_(0 0 1)": {"strain_%": [-2.0, -1.0, 0.0, 1.0, 2.0], "stress_GPa": [-17.87, -8.59, 0.0, 7.93, 15.24], "volume_change_per_unit_strain": 1.63, "lowest_form": {"mean_distance_from_Sn_to_its_3_nearest_N_Å": [2.209, 2.226, 2.247, 2.271, 2.299], "mean_distance_from_an_empty_site_of_Ta_to_its_neighbours_Å": [2.3, 2.32, 2.341, 2.363, 2.386]}, "saddle": {"mean_distance_from_Sn_to_its_6_nearest_N_Å": [2.349, 2.369, 2.388, 2.408, 2.429], "mean_distance_from_an_empty_site_of_Ta_to_its_neighbours_less_any_that_has_left_its_site_Å": [2.266, 2.281, 2.296, 2.314, 2.333]}, "barrier_eV": [4.359, 4.253, 4.128, 3.989, 3.837]}, "uniaxial_stress_along_[1 0 0]_unless_another_is_named": {"strain_%": [-1.0, 0.0, 1.0], "stress_GPa": [-6.01, 0.0, 5.63], "volume_change_per_unit_strain": 0.58, "lowest_form": {"mean_distance_from_Sn_to_its_3_nearest_N_Å": [2.24, 2.247, 2.254], "mean_distance_from_an_empty_site_of_Ta_to_its_neighbours_Å": [2.334, 2.341, 2.348]}, "saddle": {"direction": ["[1 1 0]", null, "[1 0 0]"], "mean_distance_from_Sn_to_its_6_nearest_N_Å": [2.382, 2.388, 2.393], "mean_distance_from_an_empty_site_of_Ta_to_its_neighbours_less_any_that_has_left_its_site_Å": [2.29, 2.296, 2.303]}, "barrier_eV": [4.049, 4.128, 4.008]}}, "run_times": ["PBEsol relaxation and search for lower states of the perfect supercell, in the DFT code (96 atoms): 102 s on 32 vCPUs (AMD EPYC).", "PBEsol relaxation and search for lower states, in the DFT code (95 atoms): 726 s on 32 vCPUs (Intel Xeon).", "PBEsol relaxations and searches for lower states under strain of the perfect supercell, in the DFT code, 4 runs (96 atoms): 244 to 981 s each on 32 vCPUs (AMD EPYC, Intel Xeon).", "PBEsol relaxations and searches for lower states under strain, in the DFT code, 3 runs (95 atoms): 1,432 to 2,378 s each on 32 vCPUs (AMD EPYC, AMD EPYC 9755, Intel Xeon).", "PBEsol saddle search, in the DFT code (95 atoms): 1,707 s on 32 vCPUs (Intel Xeon).", "PBEsol saddle search and search for lower states, in the DFT code, in which at least one calculation stopped for want of memory (95 atoms): 610 s on 32 vCPUs (Intel Xeon).", "PBEsol saddle search and search for lower states, in the DFT code (95 atoms): 1,188 s on 32 vCPUs (AMD EPYC).", "PBEsol saddle searches and searches for lower states under strain, in the DFT code, in which at least one calculation stopped for want of memory, 3 runs (95 atoms): 793 to 970 s each on 32 vCPUs (AMD EPYC, AMD EPYC 9755).", "PBEsol saddle searches and searches for lower states under strain, in the DFT code, 3 runs (95 atoms): 2,234 to 9,222 s each on 32 vCPUs (AMD EPYC, Intel Xeon).", "r²SCAN relaxation and search for lower states of the perfect supercell, in the DFT code (96 atoms): 177 s on 32 vCPUs (AMD EPYC).", "r²SCAN relaxation and search for lower states, in the DFT code (95 atoms): 1,604 s on 32 vCPUs (AMD EPYC 9755).", "r²SCAN saddle search and search for lower states, in the DFT code, in which at least one calculation stopped for want of memory (95 atoms): 1,478 s on 32 vCPUs (AMD EPYC 9755).", "r²SCAN saddle search and search for lower states, in the DFT code (95 atoms): 5,701 s on 32 vCPUs (AMD EPYC).", "RPBE relaxation and search for lower states of the perfect supercell, in the DFT code (96 atoms): 99 s on 32 vCPUs (AMD EPYC).", "RPBE relaxation and search for lower states, in the DFT code (95 atoms): 982 s on 32 vCPUs (AMD EPYC 9755).", "RPBE saddle search and search for lower states, in the DFT code, in which at least one calculation stopped for want of memory (95 atoms): 559 s on 32 vCPUs (AMD EPYC 9755).", "RPBE saddle search and search for lower states, in the DFT code (95 atoms): 2,202 s on 32 vCPUs (AMD EPYC)."]}